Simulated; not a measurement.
{"formula": "Cs4Au3", "space_group": "I-43d", "property": "electric field gradients and quadrupole couplings", "method": {"name": "r²SCAN", "program": "dft", "known_error": "These runs use's own PAW data, which differ from the ground state's."}, "notes": ["The gradients are for atoms at rest. Vzz is the tensor's principal value of largest size. A coupling is the size of eQVzz/h, for the isotope's tabulated quadrupole moment Q (Stone, IAEA, INDC(NDS)-0833, 2021).", "Spin–orbit coupling is left out, which can move the gradients at and beside Au. In our tests it moved some heavy elements' by next to nothing, and Bi's in Bi₂Se₃ by over half."], "caution": "Some of these results are doubtful; see the notes after them.", "structure": {"cell": {"a": 10.806}, "sites": [["Cs", "16c", 0.0731, 0.0731, 0.0731], ["Au", "12a", 0.375, 0, 0.25]], "relaxed_in": "r²SCAN", "starting_structure": "a calculated one from the Alexandria database"}, "values": {"sites": {"Cs": {"Vzz_1e21_V_per_m2": -2.62, "asymmetry": 0.0, "isotope": "133Cs", "quadrupole_coupling_size_MHz": 0.217, "highest_NQR_line_MHz": 0.047}, "Au": {"Vzz_1e21_V_per_m2": -0.77, "asymmetry": 0.0, "Vzz_axis": "along ⟨100⟩", "isotope": "197Au", "quadrupole_coupling_size_MHz": 10.2, "highest_NQR_line_MHz": 5.09}}}, "ground_state": {"method": "r²SCAN", "program": "dft", "energy_above_hull_meV_per_atom": 14, "magnetic_order": "none"}, "notes_on_the_results": {"notes": ["Among the atoms of Au, Vzz lies along 3 different directions.", "By Löwdin's projections in the DFT code, Au's d orbitals hold 9.82 electrons, and dxy + dx²−y² − (dxz + dyz)/2 − dz² is −0.01, with z along the axis of Vzz. These counts move charge from anions to cations, so they compare only between sites with like neighbours, and to about 0.03 electron. A positive imbalance makes Vzz more positive, but uneven p orbitals, which aren't counted, often outweigh it.", "The gradient at Au is less sure than the known error says. Those of linear gold(I) were 11 to 38% too small, and those of square-planar gold(III) up to 1.9 mm/s off, most of all where the measured one is near zero.", "At Cs, a coarser mesh of k-points may change the gradient by up to a quarter, or by 0.04 × 10²¹ V/m² where it is small."]}, "run_times": {"this_property": ["r²SCAN single point with electric field gradients (14 atoms, 7×7×7 k-mesh): 56 s on 4 vCPUs (Intel Xeon).", "r²SCAN single point with electric field gradients on a coarser k-mesh as a check (14 atoms, 6×6×6 k-mesh): 74 s on 4 vCPUs (Intel Xeon).", "r²SCAN single point (14 atoms, 6×6×6 k-mesh): 1.9 min on 4 vCPUs (Intel Xeon).", "Together these used 16 vCPU-minutes."]}}